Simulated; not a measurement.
{"formula": "Cd(SO2)2(AsF6)2", "space_group": "Fdd2", "property": "elastic stiffness", "method": {"name": "r²SCAN, from the stresses under strains of about 1% with the atoms relaxed, at 0 K", "program": "dft", "known_error": "In our tests of r²SCAN on semiconductors and insulators without moments, the bulk modulus was typically 6% from the measured one (167 crystals), and the shear modulus 4%, mostly too high (57)."}, "notes": ["The constants are the independent ones, in Voigt's notation, with x along a and y in the plane of a and b.", "The first three moduli are a polycrystal's, as Hill's means of Reuss's and Voigt's bounds, and they give the sound speeds and the Debye temperature. The hydrostatic bulk modulus is a single crystal's, in the limit of zero pressure. The minimum conductivity is Cahill's estimate of what vibrations alone would carry in the same solid fully disordered, at high temperature, and isn't the crystal's.", "An elastically stable crystal can still have unstable vibrations.", "The remaining notes are on the crystal's structure and ground state.", "The gap of a halide in r²SCAN is typically 25 to 35% too narrow, by our tests."], "caution": "The crystal's structure or ground state is in some doubt; see the notes after the results.", "structure": {"cell": {"a": 15.277, "b": 17.871, "c": 8.398}, "sites": [["Cd", "8a", 0, 0, 0.0424], ["As", "16b", 0.0793, 0.196, 0.9314], ["S", "16b", 0.0752, 0.1221, 0.4273], ["O", "16b", 0.0586, 0.0755, 0.2911], ["O", "16b", 0.1124, 0.4325, 0.656], ["F", "16b", 0.0031, 0.1985, 0.0827], ["F", "16b", -0.0011, 0.1847, 0.7917], ["F", "16b", 0.0908, 0.4414, 0.0372], ["F", "16b", 0.0867, 0.4547, 0.3251], ["F", "16b", 0.084, 0.097, 0.955], ["F", "16b", 0.0749, 0.293, 0.9123]], "relaxed_in": "r²SCAN", "starting_structure": "a calculated one from the Materials Project"}, "values": {"bulk_modulus_GPa": 16.5, "shear_modulus_GPa": 9.9, "young_modulus_GPa": 24.8, "poisson_ratio": 0.25, "elastically_stable": true, "elastic_constants_GPa": {"C11": 31.6, "C12": 13.4, "C13": 10.2, "C22": 37.7, "C23": 10.1, "C33": 19.3, "C44": 8.1, "C55": 9.3, "C66": 16.4}, "density_g_per_cm3": 3.58, "hydrostatic_bulk_modulus_GPa": 15.7, "bulk_modulus_bounds_GPa": [15.7, 17.3], "shear_modulus_bounds_GPa": [9.4, 10.4], "universal_anisotropy_index": 0.64, "bulk_over_shear_modulus": 1.66, "young_moduli_along_x_y_z_GPa": [24.2, 29.9, 15.0], "linear_compressibilities_along_x_y_z_per_TPa": [14.6, 11.1, 38.3], "longitudinal_sound_speed_km_per_s": 2.88, "transverse_sound_speed_km_per_s": 1.66, "mean_sound_speed_km_per_s": 1.85, "debye_temperature_K": 230, "minimum_lattice_thermal_conductivity_W_per_m_K": 0.6}, "ground_state": {"method": "r²SCAN", "program": "dft", "energy_above_hull_meV_per_atom": 26, "magnetic_order": "none"}, "notes_on_the_results": {"notes": ["The remaining notes are on the crystal's structure and ground state.", "The crystal's relaxation moved far from the starting structure."]}, "run_times": {"this_property": ["r²SCAN relaxation in a fixed cell for the elastic constants, 7 runs (42 atoms, 32 k-points): from 39 s (2 steps) to 2.1 min (7 steps) on 16 vCPUs (Intel Xeon), summing to 9.6 min."]}}